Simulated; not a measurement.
{"formula": "Tl3PaU3Te8", "space_group": "R-3m", "property": "electric field gradients and quadrupole couplings", "method": {"name": "r²SCAN+rVV10", "program": "dft", "known_error": "In our tests on 74 crystals, none a known magnet or with a U, 83 quadrupole couplings lay typically 10% from the measured ones, but small ones can be far off, and in four salts with nearly degenerate d orbitals Fe's Mössbauer splittings were mostly 1.6 to 3 times too large."}, "notes": ["The gradients are for atoms at rest. Vzz is the tensor's principal value of largest size. A site's number counts its element's sites in the structure's order.", "Spin–orbit coupling is left out, which can move the gradients at and beside Tl, Pa, U and Te. In our tests it moved some heavy elements' by next to nothing, and Bi's in Bi₂Se₃ by over half.", "We haven't compared a gradient at Tl with measurement, so the known error doesn't cover it.", "The gradients are those of the magnetic state, whose order, uneven filling of the orbitals or slight distortion can give a site a gradient or an asymmetry that the structure's symmetry forbids. Where it makes a site's atoms differ, the largest is given.", "The remaining notes are on the crystal's structure and ground state.", "Few compounds of Pa have been made, so a missing competing phase is likelier than usual.", "A partly filled 5f shell has several states in r²SCAN, and a calculation can end in one that is up to 0.1 eV per atom above the lowest, with another gap and another ranking of the magnetic orders. In our tests, r²SCAN's volumes for metals with moments on uranium, plutonium or americium ran from 6% too small to 15% too large.", "The ground state's moments on protactinium and uranium are the spins alone, without the orbital moments that spin–orbit coupling brings. The real moments on protactinium and uranium, and their order, may be quite different, and in many such metals they vanish.", "DFT can miss strong correlation in the 5f bands of protactinium and uranium, so the real states at the Fermi level may be quite different.", "r²SCAN+rVV10 can give a metal moments that are too large, or that the real one lacks, and can choose the wrong order."], "caution": "Some of these results are doubtful; see the notes after them.", "values": {"sites": {"Tl": {"Vzz_1e21_V_per_m2": -2.12, "asymmetry": 0.46}, "Pa": {"Vzz_1e21_V_per_m2": null}, "U": {"Vzz_1e21_V_per_m2": null}, "Te1": {"Vzz_1e21_V_per_m2": 4.63, "asymmetry": 0.0, "Vzz_axis": "along c"}, "Te2": {"Vzz_1e21_V_per_m2": -5.3, "asymmetry": 0.91, "Vzz_axis": "towards a neighbouring Pa"}}}, "structure": {"cell": {"a": 8.864, "c": 24.581}, "sites": [["Tl", "9d", 0.5, 0, 0.5], ["Pa", "3a", 0, 0, 0], ["U", "9e", 0.5, 0, 0], ["Te", "6c", 0, 0, 0.2588], ["Te", "18h", 0.1649, 0.8351, 0.0735]], "relaxed_in": "r²SCAN+rVV10", "starting_structure": "a calculated one from the Alexandria database"}, "ground_state": {"method": "r²SCAN+rVV10", "program": "dft", "energy_above_hull_meV_per_atom": 28, "magnetic_order": "antiferromagnetic", "kind_of_order_is_decided_in_this_method": false}, "notes_on_the_results": {"notes": ["In 10²¹ V/m², Vzz comes out as −10.2 (asymmetry 0.00) at Pa and −1.58 (asymmetry 0.53) at U. That isn't given as a value, since the f shell may be partly filled, and this calculation can't be relied on for which of its orbitals are filled.", "By Löwdin's projections, Te1's p orbital along the axis of Vzz holds 1.44 electrons, and the two across it 1.48 each on average; Te2's p orbital along the axis of Vzz holds 1.50 electrons, and the two across it 1.45 each on average. These counts move charge from anions to cations, so they compare only between sites with like neighbours, and to about 0.03 electron. In our tests an imbalance of under 0.2 electron followed the gradient poorly.", "At Tl, a coarser mesh of k-points may change the gradient by up to a quarter, or by 0.04 × 10²¹ V/m² where it is small.", "Where the asymmetry is near 1, Vzz's sign and axis say little.", "The remaining notes are on the crystal's structure and ground state.", "The magnetic order is undecided, since a further order might lie lower by a rougher run, and the search that included it couldn't be completed.", "Spin–orbit coupling takes the ground state's density of states at the Fermi level from 0.37 to 0.49 per eV per atom."]}, "run_times": {"this_property": ["r²SCAN+rVV10 single point with electric field gradients, 2 runs (30 atoms, spin-polarised): 3.9 min (50 k-points) and 11 min (108 k-points) on 16 vCPUs.", "r²SCAN+rVV10 single point (30 atoms, 98 k-points, spin-polarised): 13 min on 16 vCPUs (Intel Xeon).", "Together these used 7.4 vCPU-hours."]}}